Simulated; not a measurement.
{"formula": "Pd", "space_group": "Fm-3m", "property": "the elastic constants, and the bulk, shear and Young's moduli, in HSE06+D3", "method": {"name": "small strains in HSE06, starting from the crystal as relaxed in HSE06+D3", "program": "dft", "run_in": "HSE06+D3", "in_general": "The crystal is relaxed in HSE06, with D3 dispersion if its ground state is in HSE06+D3 or has layers, chains or molecules, and strained slightly along each independent direction, in its magnetic order. Each cell's atoms are relaxed on a coarse k-mesh, and r²SCAN's change of stress on a fine one corrects for that, except in magnetic, correlated or nearly gapless insulators. The moduli are Hill's means at 0 K. The DFT code relaxes the crystal and each strained cell's atoms, and gives the stresses. Our own scripts combine them and fit the constants."}, "caution": "Some of these results are doubtful; see the notes after them.", "values": {"bulk_modulus_in_HSE06+D3_in_GPa": null, "shear_modulus_in_HSE06+D3_in_GPa": null, "Young's_modulus_in_HSE06+D3_in_GPa": null}, "structure": {"cell": {"a": 3.846}, "sites": [["Pd", "4a", 0, 0, 0]], "relaxed_in": "HSE06+D3", "starting_structure": "a measured one from the Crystallography Open Database"}, "notes_on_the_results": {"notes": ["There are no reliable elastic constants in HSE06+D3. A strained cell lies 1.9 meV per atom lower than it would if its stress were linear in the strain, so the stresses give no reliable elastic constants. That can happen where a strain lets an open shell's orbitals or spins settle into another state, or where the crystal is near an instability.", "A linear fit to the stresses all the same gives, in GPa, C₁₁ = 287, C₁₂ = 177, C₄₄ = 77.7 (atoms relaxed under strains of about 2%). Hill's mean of those gives a bulk modulus of 214 GPa and a shear modulus of 67.6 GPa. These numbers may be far off, and don't count as results."]}, "run_times": {"this_calculation": ["r²SCAN+rVV10 relaxation in a fixed cell for the elastic constants (1 atom, 30×30×30 k-mesh, spin-polarised, 1 step): 11 s on 4 vCPUs (AMD EPYC).", "r²SCAN+rVV10 relaxation in a fixed cell for the elastic constants, 2 runs (1 atom, 30×30×30 k-mesh, spin-polarised, 1 step): 25 to 32 s each on 16 vCPUs.", "HSE06+D3 relaxation in a fixed cell for the elastic constants, 3 runs (1 atom, 14×14×14 k-mesh, spin-polarised, 1 step): 83 s to 2.3 min each on 16 vCPUs (AMD EPYC), summing to 5.2 min.", "r²SCAN+rVV10 single point for the elastic constants, 13 runs (1 atom, spin-polarised): from 3 s (14×14×14 k-mesh) to 42 s (30×30×30 k-mesh) on 4 vCPUs (AMD EPYC), summing to 3.2 min.", "HSE06+D3 single point for the elastic constants, 2 runs (1 atom, 16×16×16 k-mesh, spin-polarised): 3.9 min each on 16 vCPUs (AMD EPYC).", "Together these used 3.9 vCPU-hours."]}}